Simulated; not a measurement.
{"formula": "La2PdPt4Sb3", "space_group": "P-4m2", "property": "plasma frequency and Fermi velocity", "method": {"name": "r²SCAN", "program": "The DFT code and BoltzTraP2 26.3.1", "known_error": "In our tests on 28 metals, its plasma frequencies missed the measured ones by 13% in the median and were mostly too high, most of all in the magnets Fe and FeSn, at 1.7 and 2.6 times the measured."}, "notes": ["BoltzTraP2 interpolated the bands from 605 irreducible k-points. The sums over the Fermi surface are at 300 K, without spin–orbit coupling. The plasma frequency is Drude's, unscreened. All electrons are taken to have one mean free path λ, which isn't calculated. Correlations that make electrons heavier are left out."], "values": {"plasma_frequency_eV": 3.49, "rms_fermi_velocity_1e5_m_per_s": 4.82, "resistivity_times_mean_free_path_1e-16_ohm_m2": 20.1, "lowest_plasma_frequency_eV": 1.9, "highest_plasma_frequency_eV": 4.05, "resistivity_times_mean_free_path_along_best_axis_1e-16_ohm_m2": 14.9, "resistivity_times_mean_free_path_along_worst_axis_1e-16_ohm_m2": 67.5}, "structure": {"cell": {"a": 4.553, "c": 10.634}, "sites": [["La", "2g", 0, 0.5, 0.2459], ["Pd", "1a", 0, 0, 0], ["Pt", "1c", 0.5, 0.5, 0.5], ["Pt", "1d", 0, 0, 0.5], ["Pt", "2g", 0, 0.5, 0.8698], ["Sb", "1b", 0.5, 0.5, 0], ["Sb", "2g", 0, 0.5, 0.6295]], "relaxed_in": "r²SCAN", "starting_structure": "a calculated one from the Alexandria database"}, "ground_state": {"method": "r²SCAN", "program": "dft", "energy_above_hull_meV_per_atom": 40, "magnetic_order": "none"}, "notes_on_the_results": {"notes": ["The plasma frequency is 4.05 eV in the ab plane and 1.90 along c, with a root mean square of 3.49. On their own k-mesh, these sums have 0.44 states per eV and atom at the Fermi level.", "The resistivity times λ is 14.9 × 10⁻¹⁶ Ω m² in the ab plane and 67.5 along c, with a harmonic mean of 20.1."]}, "run_times": {"this_property": ["r²SCAN single point with band energies (10 atoms, 196 k-points, bands at 40 k-points): 28 s on 4 vCPUs (AMD EPYC).", "r²SCAN single point with band energies, 6 runs (10 atoms, 196 k-points): from 15 s (bands at 105 k-points) to 38 s (bands at 320 k-points) on 16 vCPUs (AMD EPYC), summing to 2.9 min.", "BoltzTraP2, band interpolation and Boltzmann transport, 4 runs (10 atoms, 6 bands): from 3 s (228 irreducible k-points) to 5 s (605 irreducible k-points) on 4 vCPUs (AMD EPYC), summing to 16 s.", "Together these used 49 vCPU-minutes."]}}